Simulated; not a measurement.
{"formula": "Rb3Sr3IrO8", "space_group": "R-3m", "property": "magnetic ground state among collinear orders", "method": {"name": "r²SCAN", "program": "dft", "known_error": "On oxides and halides that come out as metals without a U in our tests, it told rightly whether a magnet has a net moment or is an antiferromagnet in 25 of 44, and gave moments to 32 of 38 that have no magnetic order. Its competing phases and elements may have used any of our builds. Put on one zero, their energies agreed within 0.13 meV per atom in nine of ten, but about one magnetic run in fifty ended in another state."}, "notes": ["The moments are spins alone, and a site's is that within a sphere whose radius is about 0.4 of its atom's shortest bond. That holds only a third to three quarters of a 4d or 5d ion's spin.", "A label such as O1 counts that element's sites, in the structure's order.", "The values with spin–orbit coupling rest on a further run, with no atom moved and the spins started along c. All the others leave it out.", "The polarisation is averaged over about 0.1 eV.", "Without a U, r²SCAN can turn an insulating oxide or halide with moments into a metal.", "The magnetic orders were compared without spin–orbit coupling, which is strong on Ir, and can change which is lowest.", "r²SCAN can give a metal moments that are too large, or that the real one lacks, and can choose the wrong order."], "caution": "Some of these results are doubtful; see the notes after them.", "values": {"magnetic_order": "ferromagnetic", "kind_of_order_is_decided_in_this_method": true, "net_moment_μB_per_formula_unit": 2.0, "magnetisation_T": 0.08, "site_moments_μB": {"Ir": 0.91, "O1": -0.12, "O2": 0.13}, "spin_polarisation_at_fermi_level_percent": 100, "whole_band_gap_of_the_insulating_spin_eV": 0.87, "with_spin_orbit": {"sizes_of_spin_moments_μB": {"Ir": 0.83}, "net_spin_moment_μB_per_formula_unit": 1.86}, "without_it_on_the_same_k_points": {"sizes_of_spin_moments_μB": {"Ir": 0.91}, "net_spin_moment_μB_per_formula_unit": 2.0}, "list_of_orders": [{"order": "parallel spins", "energy_meV_per_magnetic_atom": 0}, {"order": "spins opposed in none of the Ir–Ir pairs at 7.17 Å and all at 7.71 Å", "energy_meV_per_magnetic_atom": 6.9}, {"order": "spins opposed in 1/3 of the Ir–Ir pairs at 7.17 Å and 1/6 at 7.71 Å", "energy_meV_per_magnetic_atom": 13.5}, {"order": "spins opposed in 2/3 of the Ir–Ir pairs at 7.17 Å and 1/3 at 7.71 Å", "energy_meV_per_magnetic_atom": 31}]}, "structure": {"cell": {"a": 7.169, "c": 19.523}, "sites": [["Rb", "9d", 0.5, 0, 0.5], ["Sr", "9e", 0.5, 0, 0], ["Ir", "3a", 0, 0, 0], ["O", "6c", 0, 0, 0.2697], ["O", "18h", 0.1292, 0.8708, 0.0554]], "relaxed_in": "r²SCAN", "starting_structure": "a calculated one from the Alexandria database"}, "ground_state": {"method": "r²SCAN", "program": "dft", "energy_above_hull_meV_per_atom": 75}, "notes_on_the_results": {"notes": ["By their coarse meshes of k-points, the list's energies can be several meV off.", "This is the lowest state found from eight collinear starts. The list's distances and energies, per Ir, are from rougher runs with fewer k-points, on the structure relaxed from parallel spins. With the full k-points, and relaxed only where that promised a gain, the best other state lies 11.2 meV per Ir higher. The list leaves out further states, from +33 up.", "The Ir ions lie on a symmetry axis and, by a rough count from the net moment, may have their d level partly filled. Uniform strains that split it led to no clearly lower state, but no run started from a Jahn–Teller distortion that alternates from ion to ion. So r²SCAN could have missed a gap that needs such a distortion, or an order of the orbitals or charges.", "The ground state's Fermi level lies about 0.2 eV below a gap of about 0.5 eV, with 1 hole between them for every 15 atoms. It is a half-metal, with its gap in the minority spin.", "Spin–orbit coupling takes the ground state's density of states at the Fermi level from 0.52 to 0.41 per eV per atom."]}}